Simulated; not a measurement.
{"reaction": "[Zr(H₃SiO₄)₂(OH)₂(H₂O)₃] ⇌ [Zr(H₃SiO₄)₂(OH)₃(H₂O)]⁻ + H₂O + H⁺", "what": "Loss of a proton from Zr(IV) with 2 × silicate, at a net charge of 0", "ligand": {"name": "silicate", "as_a_neutral_molecule": "H₄SiO₄", "SMILES_without_its_movable_protons,_and_with_its_donors_numbered": "[O-:1][Si]([O-:2])([O-:3])[O-:4]"}, "about": "An equilibrium in water at 25 °C and infinite dilution, of the sort that decides what wet etches, cleans and polishes dissolve and keep in solution. A complex here has one central atom, and is given in its lowest form found, with whatever number of bound waters that has. Ions and ligands are crossed to fill series, so many of these species would really precipitate, polymerise or react further, or form too slowly to be seen, and none of that is considered.", "series": ["Loss of a proton from M(IV) with 2 × silicate, at a net charge of 0", "Loss of a proton from Zr(IV) with 2 × L, at a net charge of 0", "Loss of a proton from Zr(IV) with n × silicate, at a net charge of 0", "Loss of a proton from Zr(IV) with 2 × silicate, at a net charge of q"], "method": {"solvent": "There are two models of the water, both inside a continuum. The fuller one gives each solute 12 explicit outer waters, beyond any that are bound to its centre. The other has no outer waters. The continuum has no hydrogen bonds, and hydrates small or highly charged ions too weakly, so without outer waters a reaction that neutralises charge is often too favourable by many powers of ten.", "structures": "The learned potential OrbMol-v2, with a cheap continuum and corrections from DFT, searched the number of bound waters, the donors, the protons' places, the shape and the conformation. The lowest forms were then relaxed in B3LYP-D4 by PySCF, in C-PCM water with SMD's radii, with def2-SVP on H to F, def2-TZVP on heavier atoms (less the main groups' f functions), and diffuse functions on N, chalcogens and halogens. They were ranked by their free energy in ωB97M-V, the main method, less 8 kJ/mol for each bound water, which is our estimate of its gain from outer waters. The lowest was given outer waters, as were any close second and any likely form with one or two more bound waters, which may last only among outer ones. The lowest of those was then taken, by that method and the potential's vibrations, or by DFT's own where those were in doubt. It's used in every method. The model with no outer waters uses the form from which that cluster was begun, which needn't be its own lowest. Except under its clusters, a species is described below as it is with no outer waters.", "outer_waters": "The learned potential searched about 250 arrangements of the outer waters on that form, and B3LYP-D4 relaxed the whole of the likeliest cluster in which the solute keeps its protons and ligands. Its vibrations are from one-sided differences of DFT's forces, less the potential's estimate of their anharmonic error. A solute X has the chemical potential of X(H₂O)₁₂, less that of (H₂O)₁₂ at a twelfth of the liquid's concentration. One minimum so stands for the liquid's many arrangements. Bound waters may come off as it relaxes, which leaves more than 12 outer ones, and those further ones are subtracted at water's own chemical potential. The solute's conformation isn't searched again among the waters, so it may keep an inner hydrogen bond that they would really open. A free ligand, or an ion with only water's ligands, usually has the mean of two or three independent searches. Any CCSD(T) value with outer waters is ωB97M-V's, plus what CCSD(T) changes in the reaction without them, in which each proton is for this counted as H₃O⁺ less H₂O. There is none if a species has another form among the waters.", "free_energies": "All methods share the terms for nuclear motion: a rigid rotor with B3LYP-D4's unscaled harmonic vibrations, from differences of its forces, with Grimme's free-rotor entropy for modes under about 100 cm⁻¹. Small imaginary wavenumbers, which waters' nearly free turns often give, count as real. The terms include the spin's multiplicity and the symmetry number, which for a complex and its clusters is that of its donors on the nearest ideal polyhedron, halved if it's chiral and its ligand isn't. A linear complex has the whole molecule's, if that is larger. Other forms, conformers and orbital degeneracy aren't counted. Solutes are at 1 mol/L, and water is the pure liquid.", "stand_ins": "So it searched again, with a closed-shell element standing in for the centre, for the outer waters of [Zr(H₃SiO₄)₂(OH)₂(H₂O)₃], and for the forms and outer waters of [Zr(H₃SiO₄)₂(OH)₃(H₂O)]⁻. DFT relaxed both results with the real element, and the second was taken if it was clearly lower or a new form.", "energies": "Final energies are single points by PySCF, in the def2-TZVPD basis with density fitting, in SMD's continuum of water at 25 °C, with SMD18's radii for Br and I and at least 2 Å for each metal. Elements past Kr have def2's scalar-relativistic core potentials, and there is no other relativity, no spin–orbit coupling and no counterpoise correction. The second continuum is C-PCM, with 1.2 times the van der Waals radii (1.32 Å for H, and at least 2.4 Å for metals) and no surface tensions. The values in a vacuum are on the same structures. There most ions with two or more negative charges don't bind their last electrons, which only the basis holds in. ", "water": "With outer waters, a water molecule's chemical potential is the step from (H₂O)₁₂ to (H₂O)₁₃, by the means of about 16 searches of each. Without them, it's that of one molecule in the continuum, at 55.34 mol/L.", "protons": "With outer waters, the proton's chemical potential is calculated, as the step from (H₂O)₁₂ to H⁺(H₂O)₁₂. Without them it isn't calculated: its hydration free energy is −1112.5 kJ/mol, which Tissandier and colleagues derived from measurements (as given by Kelly, Cramer and Truhlar, J. Phys. Chem. B 111, 408).", "properties": "Charges, spins and Wiberg's bond orders are of ωB97M-V's orbitals in SMD, in intrinsic atomic orbitals that are built on the free atoms' Hartree–Fock orbitals. The frontier levels are that calculation's too, where the lowest empty one is often a diffuse state, and the dipole is about the centre of mass.", "tests": "Of 464 species that were searched again with twice the starts, 13 came out over 14 kJ/mol lower with outer waters, which is 2.5 powers of ten in a constant, and 13 as much higher. The largest fall was 25 kJ/mol. Of 925 searches of outer waters on ions that had several, 1 ended over 25 kJ/mol above their middle one, or the lower of two. Such a stray is left out, but wouldn't be noticed in a complex with a ligand, which nearly always has only one. In 189 reactions with no outer waters, ωB97M-V/def2-QZVPPD was 2.9 kJ/mol from the main method on average (4.2% of their free energies' mean size). In 189 reactions with no outer waters, ωB97M-V by Psi4 was 0.9 kJ/mol from the main method on average (1.3% of their free energies' mean size).", "runs": "The runs below include those on rival forms, whose warnings needn't apply to the forms that are used."}, "results": [{"model": "with 12 outer waters", "equation": "[Zr(H₃SiO₄)₂(OH)₂(H₂O)₃] ⇌ [Zr(H₃SiO₄)₂(OH)₃(H₂O)]⁻ + H₂O + H⁺", "known_error": "Against 183 pKa values of complexes and oxoacids that were measured, or follow from measured constants, ωB97M-V's values with 12 outer waters were 1.6 powers of ten off on average (26% of their mean size), with a mean error of −0.3. The other methods' average misses were: PBE0-D3(BJ) 2.2, r²SCAN-D4 2.6, CCSD(T) 2.1 (on 81). Between like-charged cases that differ only in the ion or the ligand, the 1548 changes were off by 55% of their measured mean size, and 90% of the 1221 of a power of ten or more had the right sign. Within one oxidation state, the 563 changes were off by 80% of their measured mean size, and 85% of the 362 of a power of ten or more had the right sign. The check of ωB97M-V, whose marks were 2 powers of ten, 50% and 85%, was missed. For the 50 with this case's charges, the mean error was −1.0, with a standard deviation of 2.2. For the 2 with this ion, the mean error was −2.1. For the 2 with this ligand, the mean error was +1.0.", "scatter": "Independent searches of one solute's outer waters scatter by about 6 kJ/mol, which here is a standard deviation of about 1.4 in the value.", "pKa": {"ωB97M-V": 7.3, "PBE0-D3(BJ)": 4.3, "r²SCAN-D4": 4.6}, "agreement": "The 3 methods agree in sign, and span 3.0, or 41% of ωB97M-V's value. They share the structures and the model of the water, whose errors aren't in that spread."}, {"model": "with no outer waters", "equation": "[Zr(H₃SiO₄)₂(OH)₂(H₂O)₃] ⇌ [Zr(H₃SiO₄)₂(OH)₃(H₂O)]⁻ + H₂O + H⁺", "known_error": "Against 184 pKa values of complexes and oxoacids that were measured, or follow from measured constants, ωB97M-V's values with no outer waters were 3.7 powers of ten off on average (61% of their mean size), with a mean error of −1.6. The other methods' average misses were: PBE0-D3(BJ) 3.7, r²SCAN-D4 3.6, LC-ωPBE-D3(BJ) 3.8, CCSD(T) 4.3 (on 98). Between like-charged cases that differ only in the ion or the ligand, the 1583 changes were off by 91% of their measured mean size, and 87% of the 1256 of a power of ten or more had the right sign. Within one oxidation state, the 564 changes were off by 118% of their measured mean size, and 85% of the 363 of a power of ten or more had the right sign. The check of ωB97M-V, whose marks were 2 powers of ten, 50% and 85%, was missed. For the 51 with this case's charges, the mean error was −1.4, with a standard deviation of 3.9. For the 2 with this ion, the mean error was −3.8. For the 2 with this ligand, the mean error was +2.7.", "pKa": {"ωB97M-V": 3.0, "PBE0-D3(BJ)": 5.1, "r²SCAN-D4": 4.5, "LC-ωPBE-D3(BJ)": 5.3}, "agreement": "The 4 methods agree in sign, and span 2.3, or 77% of ωB97M-V's value. They share the structures and the model of the water, whose errors aren't in that spread.", "in_another_continuum": {"ωB97M-V in C-PCM": 2.3}}], "free_energy's_parts_kJ_per_mol": {"ωB97M-V energy in a vacuum": 1328.5, "ωB97M-V SMD solvation": -119.4, "the protons' cited hydration": -1112.5, "B3LYP-D4 nuclear motion, with spin and symmetry": -79.6, "total with no outer waters": 16.9, "ωB97M-V change to the model with outer waters": 25.0, "total with 12 outer waters": 41.9}, "species": [{"species": "[Zr(H₃SiO₄)₂(OH)₂(H₂O)₃]", "spin": "singlet", "coordination_number": 7, "shape": "pentagonal bipyramidal", "opposite_each_other": ["H₂O and O of H₃SiO₄", "O of H₃SiO₄ and OH"], "bonds_to_the_centre": [{"donor": "O of H₃SiO₄", "B3LYP-D4_lengths_Å": [2.074, 2.079], "ωB97M-V_bond_orders": [0.67, 0.61]}, {"donor": "OH", "B3LYP-D4_lengths_Å": [2.006, 2.083], "ωB97M-V_bond_orders": [0.86, 0.68]}, {"donor": "H₂O", "B3LYP-D4_lengths_Å": [2.383, 2.401, 2.403], "ωB97M-V_bond_orders": [0.28, 0.26, 0.26]}], "ωB97M-V_charges_e": {"Zr": 1.71, "H₃SiO₄, on average": -0.61, "OH, on average": -0.46, "H₂O, on average": 0.14}, "the_ligands'_movable_protons_are_on": {"O": 6}, "most_positive_proton": {"on": "O", "ωB97M-V_charge_e": 0.433, "B3LYP-D4_bond_length_Å": 0.971}, "ωB97M-V_levels_eV": {"highest filled": -10.676, "lowest empty": 0.445}, "ωB97M-V_dipole_D": 19.98, "ωB97M-V_SMD_solvation_energy_kJ_per_mol": -252.9, "B3LYP-D4_zero_point_energy_kJ_per_mol": 513.8, "symmetry_number": 0.5, "searched": {"relaxations by the learned potential": 308, "constitutions ranked by DFT": 32, "forms that DFT began to relax": 9}, "other_forms": [{"form": "[Zr(H₃SiO₄)₂(OH)₂(H₂O)₂]", "spin": "singlet", "shape": "octahedral", "donors": {"O of H₃SiO₄": 2, "H₂O": 2, "OH": 2}, "the_ligands'_movable_protons_are_on": {"O": 6}, "free_energy_above_it_with_no_outer_waters_kJ_per_mol": {"ωB97M-V": -19.5, "PBE0-D3(BJ)": -24.4, "r²SCAN-D4": -17.4, "LC-ωPBE-D3(BJ)": -23.7}}, {"form": "[Zr(H₃SiO₄)₂(OH)₂(H₂O)]", "spin": "singlet", "shape": "trigonal bipyramidal", "donors": {"O of H₃SiO₄": 2, "OH": 2, "H₂O": 1}, "the_ligands'_movable_protons_are_on": {"O": 6}, "free_energy_above_it_with_no_outer_waters_kJ_per_mol": {"ωB97M-V": -3.4, "PBE0-D3(BJ)": -15.3, "r²SCAN-D4": -1.2, "LC-ωPBE-D3(BJ)": -12.1}}], "B3LYP-D4_harmonic_wavenumbers_cm⁻¹": "34 53 60 66 70 103 110 125 130 140 147 157 167 175 180 194 195 205 206 221 226 235 237 244 254 264 272 287 305 316 321 326 329 335 358 381 389 398 406 412 429 433 467 469 505 544 565 574 592 676 686 765 786 801 811 816 824 850 888 897 907 918 919 965 1008 1087 1236 1551 1569 1605 3030 3411 3446 3741 3746 3779 3809 3812 3814 3817 3823 3825 3826 3854", "B3LYP-D4_atoms_Å": "Zr 0.000 0.000 0.000; O -0.425 2.327 3.549; Si 0.437 0.965 3.204; O -0.249 0.071 2.058; O 1.957 1.380 2.710; O 0.613 0.191 4.643; O 1.894 3.635 1.073; Si 1.113 3.266 -0.318; O 0.061 2.072 -0.165; O 0.468 4.713 -0.760; O 2.170 2.742 -1.492; O -0.383 -1.915 -0.460; O 1.385 0.167 -1.932; O -1.287 0.307 -2.006; O 1.973 -0.204 0.638; O -2.331 0.271 0.509; H -0.744 2.853 2.800; H 2.208 0.785 1.938; H -0.187 -0.051 5.134; H 1.998 2.902 1.723; H 0.069 4.780 -1.640; H 2.958 3.263 -1.707; H -0.847 -2.400 -1.154; H 0.827 0.152 -2.726; H 1.824 1.053 -1.934; H -1.561 1.225 -2.167; H -2.093 -0.228 -2.091; H 2.663 -0.251 -0.038; H -2.379 0.537 1.442; H -2.860 0.914 0.011", "forms_compared_with_outer_waters": {"about": "Each is from its own search, and as DFT left it. Their free energies are by ωB97M-V and the learned potential's vibrations, and are unsure by about 10 kJ/mol. ", "forms": [{"form": "[Zr(H₃SiO₄)₂(OH)₂(H₂O)₃]", "spin": "singlet", "shape": "pentagonal bipyramidal", "donors": {"O of H₃SiO₄": 2, "OH": 2, "H₂O": 3}, "the_ligands'_movable_protons_are_on": {"O": 6}, "free_energy_kJ_per_mol": 0}, {"form": "[Zr(H₃SiO₄)₂(OH)₂(H₂O)₂]", "spin": "singlet", "shape": "octahedral", "donors": {"O of H₃SiO₄": 2, "H₂O": 2, "OH": 2}, "the_ligands'_movable_protons_are_on": {"O": 6}, "free_energy_kJ_per_mol": 0}]}, "its_clusters_with_outer_waters": [{"hydrogen_bonds_given_to_the_outer_waters": 9, "hydrogen_bonds_taken_from_them": 9, "ωB97M-V_charge_on_them_e": 0.16, "B3LYP-D4_bonds_to_the_centre_Å": {"O of H₃SiO₄": [2.037, 2.104], "OH": [2.044, 2.116], "H₂O": [2.329, 2.339, 2.398]}, "ωB97M-V_chemical_potential_less_that_with_no_outer_waters_kJ_per_mol": -23.9}], "the_first_cluster's_B3LYP-D4_atoms_Å": "Zr 0.000 0.000 0.000; O -0.592 2.123 3.744; Si 0.299 0.823 3.285; O -0.389 0.028 2.068; O 1.823 1.285 2.849; O 0.501 -0.128 4.617; O 1.846 3.738 1.533; Si 1.175 3.423 0.069; O 0.590 1.950 -0.032; O -0.035 4.553 -0.095; O 2.282 3.618 -1.131; O -0.925 -1.781 -0.391; O 1.411 -0.592 -1.756; O -0.866 0.803 -2.019; O 1.848 -0.569 0.859; O -2.224 0.833 0.338; H -1.039 2.626 3.005; H 2.128 0.694 2.109; H -0.288 -0.476 5.059; H 1.924 2.944 2.112; H -0.669 4.326 -0.819; H 2.709 4.509 -1.257; H -1.853 -1.978 -0.141; H 0.924 -0.585 -2.596; H 2.148 0.080 -1.877; H -1.217 1.722 -1.997; H -1.465 0.269 -2.594; H 2.590 -0.739 0.263; H -2.618 0.397 1.126; H -2.868 0.655 -0.391; O -2.943 -0.692 2.592; H -3.172 -0.083 3.330; H -1.961 -0.618 2.517; O -4.071 -0.041 -1.473; H -3.628 -0.312 -2.311; H -4.891 0.408 -1.726; O -3.672 -2.179 0.322; H -3.562 -1.715 1.178; H -3.951 -1.472 -0.298; O 3.339 1.225 -1.989; H 3.687 1.321 -2.888; H 3.002 2.120 -1.740; O -1.779 3.440 -1.906; H -2.655 3.444 -1.487; H -1.918 3.847 -2.777; O -0.958 -2.917 -2.798; H -0.858 -2.524 -1.882; H -0.066 -2.912 -3.177; O 3.283 6.103 -1.364; H 3.429 6.377 -2.282; H 2.475 6.594 -1.070; O -3.128 1.163 4.683; H -2.275 1.595 4.462; H -3.792 1.861 4.580; O -1.932 3.296 1.734; H -1.364 3.891 1.206; H -2.083 2.520 1.153; O -2.456 -0.809 -3.532; H -2.533 -0.671 -4.488; H -1.930 -1.645 -3.401; O 0.940 7.144 -0.376; H 0.484 6.275 -0.282; H 0.407 7.642 -1.014; O 1.888 -2.336 2.950; H 1.468 -1.820 3.660; H 1.872 -1.729 2.167"}, {"species": "[Zr(H₃SiO₄)₂(OH)₃(H₂O)]⁻", "spin": "singlet", "coordination_number": 6, "shape": "distorted octahedral", "opposite_each_other": ["H₂O and OH", "O of H₃SiO₄ and OH", "O of H₃SiO₄ and OH"], "bonds_to_the_centre": [{"donor": "O of H₃SiO₄", "B3LYP-D4_lengths_Å": [2.105, 2.163], "ωB97M-V_bond_orders": [0.62, 0.51]}, {"donor": "OH", "B3LYP-D4_lengths_Å": [2.011, 2.052, 2.1], "ωB97M-V_bond_orders": [0.85, 0.74, 0.64]}, {"donor": "H₂O", "B3LYP-D4_lengths_Å": [2.404], "ωB97M-V_bond_orders": [0.26]}], "ωB97M-V_charges_e": {"Zr": 1.7, "H₃SiO₄, on average": -0.69, "OH, on average": -0.48, "H₂O": 0.11}, "the_ligands'_movable_protons_are_on": {"O": 6}, "most_positive_proton": {"on": "O", "ωB97M-V_charge_e": 0.427, "B3LYP-D4_bond_length_Å": 0.969}, "ωB97M-V_levels_eV": {"highest filled": -10.478, "lowest empty": 0.556}, "ωB97M-V_dipole_D": 11.91, "ωB97M-V_SMD_solvation_energy_kJ_per_mol": -341.5, "B3LYP-D4_zero_point_energy_kJ_per_mol": 416.2, "symmetry_number": 1, "searched": {"relaxations by the learned potential": 616, "constitutions ranked by DFT": 63, "forms that DFT began to relax": 18}, "other_forms": [{"form": "[Zr(H₃SiO₄)₂(OH)₃(H₂O)]⁻", "spin": "singlet", "shape": "octahedral", "donors": {"O of H₃SiO₄": 2, "H₂O": 1, "OH": 3}, "the_ligands'_movable_protons_are_on": {"O": 6}, "free_energy_above_it_with_no_outer_waters_kJ_per_mol": {"ωB97M-V": -7.5, "PBE0-D3(BJ)": -8.4, "r²SCAN-D4": -7.5, "LC-ωPBE-D3(BJ)": -8.8}}, {"form": "[Zr(H₃SiO₄)₂(OH)₃]⁻", "spin": "singlet", "shape": "trigonal bipyramidal", "donors": {"O of H₃SiO₄": 2, "OH": 3}, "the_ligands'_movable_protons_are_on": {"O": 6}, "free_energy_above_it_with_no_outer_waters_kJ_per_mol": {"ωB97M-V": 3.6, "PBE0-D3(BJ)": -3.3, "r²SCAN-D4": 4.4, "LC-ωPBE-D3(BJ)": -1.7}}, {"form": "[Zr(H₂SiO₄)(H₃SiO₄)(OH)₂(H₂O)₂]⁻", "spin": "singlet", "shape": "octahedral", "donors": {"O of H₃SiO₄": 1, "O of H₂SiO₄": 1, "H₂O": 2, "OH": 2}, "the_ligands'_movable_protons_are_on": {"O": 5}, "free_energy_above_it_with_no_outer_waters_kJ_per_mol": {"ωB97M-V": 22.3, "PBE0-D3(BJ)": 18.3, "r²SCAN-D4": 18.7, "LC-ωPBE-D3(BJ)": 19.1}}], "B3LYP-D4_harmonic_wavenumbers_cm⁻¹": "41 53 69 77 89 105 121 136 151 162 167 181 187 200 201 209 218 234 235 244 252 256 261 289 302 310 315 323 337 356 398 400 403 430 441 457 491 507 523 570 577 640 666 680 753 780 782 788 805 813 843 869 878 904 927 954 989 1094 1144 1192 1592 3164 3395 3419 3459 3807 3809 3815 3816 3827 3838 3859", "B3LYP-D4_atoms_Å": "Zr 0.000 0.000 0.000; O -0.935 -0.589 1.860; Si -0.715 -1.829 2.858; O 0.880 -2.061 3.157; O -1.377 -3.129 2.052; O -1.403 -1.685 4.342; O -1.879 0.845 -0.430; Si -2.779 1.834 0.474; O -4.243 2.263 -0.134; O -3.145 1.068 1.888; O -1.915 3.221 0.732; O 0.548 1.917 0.488; O 1.676 -0.894 0.896; O 0.673 -0.176 -1.887; O -0.915 -2.167 -0.498; H -1.236 -4.023 2.400; H 1.364 2.137 0.960; H -2.443 0.395 2.074; H -1.132 -2.708 0.297; H -2.367 -1.751 4.409; H 0.762 -0.907 -2.512; H -0.950 3.014 0.704; H 2.482 -1.093 0.399; H 1.397 -1.696 2.382; H -4.261 2.906 -0.858; H -0.408 -2.740 -1.093", "its_clusters_with_outer_waters": [{"hydrogen_bonds_given_to_the_outer_waters": 7, "hydrogen_bonds_taken_from_them": 9, "ωB97M-V_charge_on_them_e": -0.12, "B3LYP-D4_bonds_to_the_centre_Å": {"O of H₃SiO₄": [2.057, 2.125], "OH": [2.059, 2.076, 2.121], "H₂O": [2.363]}, "ωB97M-V_chemical_potential_less_that_with_no_outer_waters_kJ_per_mol": -15.0}], "the_first_cluster's_B3LYP-D4_atoms_Å": "Zr 0.000 0.000 0.000; O -0.870 -0.270 1.920; Si -0.423 -0.931 3.322; O 1.236 -0.874 3.422; O -0.965 -2.477 3.466; O -1.008 -0.152 4.642; O -1.464 1.413 -0.299; Si -2.579 2.233 0.531; O -3.858 2.707 -0.381; O -3.175 1.245 1.707; O -1.927 3.609 1.171; O 1.358 1.518 0.305; O 1.436 -1.391 0.708; O 0.377 -0.349 -2.011; O -1.583 -1.691 -0.469; H -0.571 -3.081 2.792; H 2.309 1.299 0.206; H -2.485 0.579 1.948; H -2.204 -1.851 0.259; H -0.389 0.505 5.027; H -0.401 -0.385 -2.603; H -1.053 3.478 1.636; H 2.295 -1.441 0.263; H 1.625 -1.000 2.524; H -3.748 3.532 -0.930; H -1.208 -2.591 -0.728; O -0.473 -3.997 -1.098; H -0.087 -4.122 -0.201; H 0.275 -3.650 -1.644; O -3.406 4.810 -1.993; H -2.470 5.009 -1.735; H -3.902 5.616 -1.785; O 1.357 1.290 5.233; H 1.650 0.591 4.612; H 1.750 1.046 6.085; O 2.400 1.206 -2.925; H 1.653 0.608 -2.656; H 2.078 2.089 -2.649; O 3.892 0.718 -0.639; H 3.463 0.886 -1.515; H 4.661 1.307 -0.618; O 1.492 -2.741 -2.575; H 1.144 -1.833 -2.359; H 2.355 -2.790 -2.137; O -4.245 1.217 -2.745; H -4.159 1.910 -3.418; H -4.129 1.690 -1.891; O 0.466 3.110 2.279; H 0.888 2.543 1.577; H 1.032 3.892 2.354; O 1.265 3.495 -1.546; H 1.258 2.806 -0.825; H 2.024 4.061 -1.335; O -0.911 5.153 -0.939; H -0.164 4.580 -1.232; H -1.237 4.709 -0.125; O 0.496 -3.756 1.474; H 1.203 -4.307 1.842; H 0.939 -2.904 1.180; O -2.312 -0.774 -3.061; H -2.246 -1.144 -2.158; H -2.961 -0.039 -2.972"}], "run_times": ["a search by a learned potential (OrbMol-v2, with a cheap continuum), with single points and forces by B3LYP-D4 in C-PCM water in PySCF, 2 runs (32 to 33 atoms): 868 to 966 s each on 16 vCPUs (AMD EPYC).", "relaxation of the likeliest forms by B3LYP-D4 in C-PCM water, in PySCF, 3 runs (26 to 30 atoms): 888 to 1,450 s each on 16 vCPUs (AMD EPYC).", "a search by a learned potential (OrbMol-v2, with a cheap continuum), with single points by B3LYP-D4 in C-PCM water in PySCF (3 atoms): 18 s on 8 vCPUs (AMD EPYC).", "relaxation of the likeliest forms by B3LYP-D4 in C-PCM water, in PySCF (3 atoms): 17 s on 4 vCPUs (AMD EPYC).", "vibrations by B3LYP-D4 in C-PCM water, in PySCF (3 atoms): 5 s on 4 vCPUs (AMD EPYC).", "def2-TZVPD single points in PySCF, in four functionals in SMD water, and in ωB97M-V also in C-PCM and a vacuum (3 atoms): 11 s on 4 vCPUs (AMD EPYC).", "def2-TZVPD single points in PySCF, in four functionals in SMD water, and in ωB97M-V also in C-PCM and a vacuum, 9 runs (23 to 30 atoms): 595 to 1,528 s each on 8 vCPUs (AMD EPYC, Intel Xeon).", "vibrations by B3LYP-D4 in C-PCM water, in PySCF, 6 runs (23 to 27 atoms): 1,024 to 1,835 s each on 16 vCPUs (AMD EPYC).", "vibrations by B3LYP-D4 in C-PCM water, in PySCF (30 atoms): 1,158 s on 32 vCPUs (Intel Xeon).", "a search for forms with more bound waters by a learned potential (OrbMol-v2, with a cheap continuum), with single points by B3LYP-D4 in C-PCM water in PySCF (33 atoms): 95 s on 16 vCPUs (Intel Xeon).", "a search of outer waters by a learned potential (OrbMol-v2, with a cheap continuum), 4 runs (62 to 66 atoms): 960 to 1,475 s each on 32 vCPUs (AMD EPYC, Intel Xeon).", "relaxation with outer waters by B3LYP-D4 in C-PCM water, in PySCF, 8 runs (62 to 66 atoms): 1,475 to 4,418 s each on 32 vCPUs (AMD EPYC, Intel Xeon).", "a search of outer waters by a learned potential (OrbMol-v2, with a cheap continuum), with a closed-shell stand-in for the centre, 4 runs (62 to 66 atoms): 1,165 to 1,731 s each on 32 vCPUs (AMD EPYC, Intel Xeon).", "def2-TZVPD single points in PySCF, in three functionals in SMD water, 3 runs (62 to 63 atoms): 1,188 to 1,303 s each on 32 vCPUs (AMD EPYC).", "def2-TZVPD single points in PySCF, in three functionals in SMD water (66 atoms): 1,314 s on 60 vCPUs (Intel Xeon).", "vibrations with outer waters by B3LYP-D4 in C-PCM water, in PySCF, 9 runs (62 to 66 atoms): 2,754 to 7,815 s each on 32 vCPUs (AMD EPYC, Intel Xeon).", "a search by a learned potential (OrbMol-v2, with a cheap continuum and a closed-shell stand-in for the centre), with single points and forces by B3LYP-D4 in C-PCM water in PySCF (32 atoms): 919 s on 16 vCPUs (AMD EPYC).", "a search for forms with more bound waters by a learned potential (OrbMol-v2, with a cheap continuum), with single points by B3LYP-D4 in C-PCM water in PySCF (32 atoms): 220 s on 8 vCPUs (Intel Xeon)."]}